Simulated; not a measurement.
{"formula": "C4H8BNaO4", "space_group": "C2/c", "property": "dielectric response", "method": {"name": "r²SCAN perturbation theory for the field, and r²SCAN+rVV10 finite displacements for the vibrations, at 0 K", "program": "dft"}, "notes": ["Harmonic stretches of bonds to H lie several per cent above the real ones.", "Any group that turns in the real crystal, and would add to the static permittivity, is held here in one orientation.", "The indices and the reflectance, at normal incidence, hold well below the gap and above the vibrations, and the polarisability is by Clausius and Mossotti's relation. A single permittivity is a mean over directions, and the single index and the reflectance follow from the mean electronic permittivity. The principal indices are listed lowest first, and the birefringence is their spread.", "Tensors have x along a and y in the plane of a and b, and a Born tensor is that of the atom at its site's listed position, with a row for each direction of the field. An element's sites are numbered in the structure's order.", "The listed frequencies are harmonic, at Γ and transverse, with each degenerate set given once. Stability away from Γ wasn't calculated.", "The remaining notes are on the crystal's structure and ground state.", "The gap in r²SCAN+rVV10 is typically 20 to 30% too narrow, by our tests."], "caution": "Some of these results are doubtful; see the notes after them.", "values": {"static_permittivity": 3.34, "electronic_permittivity": 2.31, "ionic_permittivity": 1.03, "refractive_index": 1.52, "principal_refractive_indices": [1.485, 1.497, 1.576], "birefringence": 0.092, "reflectance_below_the_gap": 0.043, "electronic_polarisability_Å3_per_formula_unit": 11.2, "static_permittivity_tensor": [[3.62, 0, 0.16], [0, 3.37, 0], [0.16, 0, 3.05]], "electronic_permittivity_tensor": [[2.47, 0, 0.06], [0, 2.24, 0], [0.06, 0, 2.22]], "born_charges_e": [{"site": "Na", "mean": 1.07, "tensor": [[0.93, 0, -0.06], [0, 1.11, 0], [-0.08, 0, 1.18]]}, {"site": "H1", "mean": -0.06, "tensor": [[-0.08, -0.02, -0.21], [0, 0.08, 0.01], [-0.1, -0.06, -0.18]]}, {"site": "H2", "mean": -0.02, "tensor": [[-0.11, 0.02, 0.15], [-0.01, 0.09, -0.01], [0.06, -0.08, -0.04]]}, {"site": "H3", "mean": -0.08, "tensor": [[-0.1, 0.15, 0.13], [0.08, -0.15, -0.07], [0.06, -0.05, 0.02]]}, {"site": "H4", "mean": -0.07, "tensor": [[0.01, -0.06, -0.09], [0.02, -0.2, -0.1], [-0.02, -0.11, -0.03]]}, {"site": "B", "mean": 2.06, "tensor": [[2.96, 0, 0], [0, 1.64, 0], [0.15, 0, 1.59]]}, {"site": "C1", "mean": 0.59, "tensor": [[1.07, 0.12, -0.15], [-0.01, 0.31, 0.05], [0, 0.14, 0.38]]}, {"site": "C2", "mean": 0.59, "tensor": [[0.86, 0.05, 0.34], [0.11, 0.41, 0.13], [0.25, 0.1, 0.48]]}, {"site": "O1", "mean": -1.25, "tensor": [[-1.78, -0.38, 0.04], [-0.19, -0.94, 0.2], [-0.19, 0.21, -1.04]]}, {"site": "O2", "mean": -1.26, "tensor": [[-1.82, 0.11, -0.19], [0.02, -0.98, 0.26], [-0.1, 0.29, -0.97]]}], "infrared_active_frequencies_cm-1": [47, 83, 121, 125, 131, 157, 173, 198, 224, 265, 329, 416, 458, 480, 649, 650, 696, 763, 868, 877, 930, 939, 951, 967, 1035, 1062, 1073, 1077, 1109, 1144, 1151, 1240, 1246, 1263, 1274, 1368, 1372, 1384, 1385, 1490, 1495, 1495, 1499, 2982, 2984, 2986, 2988, 3028, 3036, 3069, 3076], "permittivity_that_each_adds": [0.12, 0.11, 0.0, 0.02, 0.01, 0.0, 0.1, 0.02, 0.19, 0.15, 0.0, 0.0, 0.0, 0.0, 0.0, 0.0, 0.01, 0.0, 0.0, 0.0, 0.05, 0.02, 0.0, 0.05, 0.04, 0.0, 0.02, 0.1, 0.0, 0.0, 0.0, 0.0, 0.0, 0.0, 0.0, 0.0, 0.0, 0.0, 0.0, 0.0, 0.0, 0.0, 0.0, 0.0, 0.0, 0.0, 0.0, 0.0, 0.0, 0.0, 0.0], "other_optical_frequencies_cm-1": [56, 93, 107, 114, 124, 129, 152, 157, 180, 188, 221, 232, 274, 316, 417, 451, 477, 650, 655, 697, 762, 863, 870, 942, 953, 959, 970, 1031, 1065, 1067, 1089, 1107, 1141, 1141, 1243, 1244, 1258, 1265, 1369, 1369, 1379, 1382, 1498, 1503, 1521, 1526, 2987, 2987, 2991, 2995, 3028, 3029, 3071, 3079], "highest_polar_longitudinal_frequency_cm-1": 3077}, "structure": {"cell": {"a": 7.892, "b": 14.244, "c": 5.694, "beta": 104.48}, "sites": [["Na", "4e", 0, 0.0821, 0.25], ["H", "8f", 0.1009, 0.4041, 0.9444], ["H", "8f", 0.1439, 0.3209, 0.4002], ["H", "8f", 0.1512, 0.4722, 0.215], ["H", "8f", 0.1975, 0.2621, 0.1554], ["B", "4e", 0, 0.8806, 0.25], ["C", "8f", 0.1964, 0.4145, 0.1186], ["C", "8f", 0.2254, 0.3247, 0.2712], ["O", "8f", 0.0954, 0.1719, 0.603], ["O", "8f", 0.1366, 0.0633, 0.9192]], "relaxed_in": "r²SCAN+rVV10", "starting_structure": "a measured one from the Crystallography Open Database"}, "ground_state": {"method": "r²SCAN+rVV10", "program": "dft", "energy_above_hull_meV_per_atom": 188, "magnetic_order": "none"}, "notes_on_the_results": {"notes": ["Of the 1.03 that the ions add to the mean permittivity, 0.19 comes from the vibration at 224 cm⁻¹ (kinetic energy 69% Na and 22% O), 0.15 from that at 265 cm⁻¹ (75% Na and 21% O) and 0.12 from that at 47 cm⁻¹ (55% C, 23% H and 14% O). The polar vibrations' mean frequency, weighted by what each adds and taken over inverse squares, is 114 cm⁻¹.", "The lowest optical vibration's kinetic energy is 55% C, 23% H and 14% O, and the highest one's 91% H.", "The lowest vibration at Γ, at 47 cm⁻¹, is too near zero to tell whether the crystal would distort.", "The structure's symmetry forbids piezoelectricity."], "on_the_method": {"known_error": "In our tests against measurements, in r²SCAN, electronic permittivities of main-group and closed-shell compounds were typically 4% too high (65 crystals), and static ones under 20 were 4% off (85, mostly measured at room temperature), but no tested crystal was molecular or hydrogen-bonded."}}, "run_times": {"this_property": ["r²SCAN+rVV10 finite-difference Γ-point phonons with their ground state (36 atoms, 36 k-points): 2.3 min on 16 vCPUs (AMD EPYC).", "r²SCAN DFPT permittivity and Born charges with their ground state (36 atoms, 36 k-points, further k-points of its own for the field's response): 17 s on 16 vCPUs (AMD EPYC).", "Together these used 42 vCPU-minutes."]}}